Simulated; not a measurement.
{"formula": "MoO3", "space_group": "Pnma", "property": "point defect", "of": {"defect": "S on O's site", "site": ["O", "4c", 0.2256, 0.25, 0.0345]}, "method": {"name": "r²SCAN+rVV10 supercell at one k-point, searched from several starting structures in PBEsol, corrected for its size, and set against HSE06's band edges, with the energies of the states that are stable or nearly so from a larger supercell of 256 atoms", "program": "VASP 6.6.1, with our DFT code for the band edges and the permittivity, and pydefect 0.10.1 for the correction", "known_error": "This sort of defect wasn't checked systematically, but donors' levels deeper than 0.1 eV were 0.4 eV from measured ones on average, and anion vacancies' 0.6 eV; formation energies were 0.5 eV off for Schottky and Frenkel pairs, nearly all in halides, and a like calculation of neutral oxygen vacancies was 0.8 eV off; those tests had no larger supercell."}, "notes": ["The remaining notes are on the crystal's structure and ground state.", "A real form can lie above another if it is made at high pressure or temperature. DFT can also misrank two forms, as r²SCAN puts rutile above anatase, and hcp Co above bcc.", "The gap in r²SCAN+rVV10 is typically 20 to 30% too narrow, by our tests."], "caution": "Some of these results are doubtful; see the notes after them.", "structure": {"cell": {"a": 13.767, "b": 3.677, "c": 3.906}, "sites": [["Mo", "4c", 0.105, 0.25, 0.0779], ["O", "4c", 0.0889, 0.25, 0.5206], ["O", "4c", 0.2256, 0.25, 0.0345], ["O", "4c", 0.4338, 0.25, 0.4999]], "relaxed_in": "r²SCAN+rVV10", "starting_structure": "a measured one from the Crystallography Open Database"}, "values": {"host_band_gap_eV": 3.27, "stable_charges": [4, 2, 0], "further_charges_may_be_stable": true, "transition_levels": [{"charges": "+4/+2", "above_valence_band_eV": 1.74, "below_conduction_band_eV": 1.53}, {"charges": "+2/0", "above_valence_band_eV": 1.91, "below_conduction_band_eV": 1.36}], "formation_energy_with_fermi_level_at_valence_band_top_eV": {"+4": -2.45, "+3": -0.48, "+2": 1.03, "+1": 3.21, "0": 4.86}, "formation_energy_with_fermi_level_in_mid_gap_eV": null, "growth_for_these_energies": {"chemical_potentials_from_elements_at_0_K_eV": {"S": -2.75, "O": -0.81}, "in_equilibrium_with": ["solid Mo₉O₂₆ from the Materials Project", "solid MoO₂(SO₄) from the Materials Project"]}, "unpaired_electrons": {"+4": 2, "+2": 0, "0": 0}, "capture_of_a_carrier": {"charge_before": 0, "captures": "hole", "zero_phonon_line_eV": 1.65, "relaxation_energy_eV": 0.89, "mean_phonon_energy_meV": 57, "huang_rhys_factor": null, "classical_barrier_to_nonradiative_capture_eV": 0.16, "emission_peak_if_radiative_eV": 0.76, "emission_width_at_300_K_eV": 0.59}}, "ground_state": {"method": "r²SCAN+rVV10", "program": "our DFT code", "energy_above_hull_meV_per_atom": 24, "magnetic_order": "none"}, "notes_on_the_results": {"notes": ["Charges from +4 to −2 were calculated, in a supercell of 128 atoms whose images lie 10.7 Å apart. There, at one mean-value k-point, away from Γ, VASP relaxed 96 defect structures with PBEsol, and then, with r²SCAN+rVV10, the best at each charge that the defect held. A relaxation stops, often at its first step in the second functional, once it is predicted to gain under 4 meV more in the first or 8 meV in the second, and that gain is counted. One that runs out of steps may have up to 50 meV left. The size correction (after Kumagai and Oba) uses a static permittivity of 7 to 29 by axis. Each of three sites of O had its own search through the charges. The numbers here are for the site O2, on which the defect costs least in r²SCAN+rVV10, to within 0.1 eV, in mid-gap.", "Aligned by the mean electrostatic potential, HSE06's valence-band top lies 0.65 eV below r²SCAN+rVV10's, and its conduction-band bottom 0.31 eV above r²SCAN+rVV10's, whose gap is 2.32 eV with the supercell's settings. Unless it is said below, a deep level stays put while those edges move, so its depth changes by that edge's shift.", "With r²SCAN+rVV10, VASP also relaxed the states that are stable or nearly so in a larger supercell, of 256 atoms whose images lie 15.6 Å apart, and corrected them likewise. That changed their energies by +0.60 eV at +4, +0.50 eV at +3, +0.12 eV at +2, +0.02 eV at +1 and −0.03 eV at 0. The results include those changes, while the structures, the relaxation that follows a capture and any other state's energy are the first cell's. Counting from the valence-band top, the first cell alone gave (+4/+2) at 1.98 eV; (+2/0) at 1.99 eV. A still larger cell might move (+4/+2) and the formation energy by up to as much again, either way.", "The level (+4/+2) takes more than one electron at once (negative U), and there the charge +3 lies 0.23 eV higher. The level (+2/0) takes more than one electron at once (negative U), and there the charge +1 lies 0.26 eV higher.", "At a charge of 0, it has 1 Mo at 2.07 Å, where O had 1 Mo at 1.67 Å. At a charge of +2, it has 1 O at 1.62 Å, where O had 1 Mo at 1.67 Å (of which 1 Mo is now 2.31 Å away), and lies 0.5 Å off the site, and one O atom has moved 0.8 Å towards the defect's site. At a charge of +4, with two unpaired electrons and 45% of the atoms' spin on three Mo, it has 3 O at 1.53 to 1.59 Å, where O had 1 Mo at 1.67 Å (of which 1 Mo is now 3.42 Å away), and lies 2.1 Å off the site, and one O atom has moved 1.5 Å towards the defect's site.", "By these energies the crystal can't form from O₂ at 1000 K and 1 bar (−1.10 eV for O), so the growth that needs the least of that gas is taken, whether or not it is the best.", "At a charge of 0 the defect can capture a hole from the valence-band top, which frees 1.65 eV. The atoms then move, by 5.8 amu^½ Å in mass-weighted distance, and give 0.89 eV to phonons, so the emission peaks at 0.76 eV. Of that relaxation, 0.23 eV is the correction for the cell's size, mostly for the ions' polarisation beyond it. The motion and its forces are only those within the cell. By the forces that set off that motion, the phonons' mean energy is 57 meV, and so the Huang–Rhys factor is 16. That makes the band 0.53 eV wide at half its height in the cold, and 0.59 eV at 300 K. The two states' parabolas cross 0.16 eV up, which is the classical barrier to capture without light. Any error in HSE06's gap passes into these energies. This capture is at the level (+1/0), 1.65 eV above the valence-band top and 1.63 eV below the conduction-band bottom. That isn't among the levels above, since the state at a charge of +1 misses being stable by 0.26 eV where it comes nearest. In that state, with one unpaired electron and 69% of the atoms' spin on two Mo, it has 1 O at 1.62 Å, where O had 1 Mo at 1.67 Å (of which 1 Mo is now 2.31 Å away), and lies 0.6 Å off the site, and one O atom has moved 0.7 Å towards the defect's site. Stiff modes rule the phonons' mean energy, and far softer ones the atoms' motion, so that Huang–Rhys factor can't be trusted. In our tests in GaN, this method's emission peaks were 0.15 to 0.9 eV too low.", "The levels on the other sites are only for information, and are from r²SCAN+rVV10's energies in the first supercell, counted from HSE06's valence-band top. On O1 it costs 0.04 eV less in mid-gap, and has (+4/+3) at 0.97 eV; (+3/0) at 2.43 eV; (0/−1) at 3.10 eV. On O3 it costs 2.27 eV more in mid-gap, and has (+2/0) at 1.70 eV.", "These numbers aren't settled, and are only for information. In mid-gap the formation energy came out at 4.10 eV.", "With the Fermi level less than 0.61 eV above the valence-band top its energy is below zero, so it would form until it had pushed the Fermi level back.", "No charge more positive than +4 was calculated, though it may reach one, so a level may be missing, and the formation energy too high. Each charge's spin was chosen in PBEsol, at a k-point that splits degenerate levels, so a higher one may be the true one. At a charge of +4 it has moved so far that it is really an interstitial beside a vacancy. An electron that might trap itself beside it wasn't sought. Only the nearest neighbours are listed, so longer bonds may be left out. An element's sites are numbered in the order in which the structure lists them. In such a compound of Mo, HSE06's gap may be too wide as well as too narrow, and the levels' depths err with it. The edges' error also passes into the formation energies of charged states, and of those with a shallow or localised carrier.", "The remaining notes are on the crystal's structure and ground state.", "The crystal lies 24 meV per atom above another structure of this formula, in space group P2_1/c."]}, "run_times": {"this_property": ["Our DFT code, r²SCAN single point, 2 runs (16 atoms): 12 s (50 k-points) and 14 s (196 k-points) on 4 vCPUs (Intel Xeon).", "Our DFT code, r²SCAN single point with band energies, 3 runs (16 atoms): from 7 s (50 k-points, bands at 8 k-points) to 12 s (120 k-points, bands at 4 k-points) on 4 vCPUs, summing to 29 s.", "Our DFT code, HSE06 single point with band energies (16 atoms, 50 k-points, bands at 5 k-points): 41 s on 16 vCPUs (AMD EPYC).", "Our DFT code, r²SCAN DFPT Γ-point phonons, permittivity and Born charges with their ground state (16 atoms, 50 k-points, further k-points of its own for the field's response): 2.6 min on 4 vCPUs (Intel Xeon Platinum 8488C).", "pydefect, finite-size charge corrections, 129 runs: 2 to 18 s each on 4 vCPUs, summing to 8.2 min.", "Its runs, timed or not, include those on the perfect crystal, and any on an element, but not those behind its hull of competing phases."]}}